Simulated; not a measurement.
{"formula": "LaYNiPt", "space_group": "Amm2", "property": "Bader charges", "method": {"name": "r²SCAN, with Bader's analysis of the density", "program": "our DFT code", "known_error": "In our tests on over 100 crystals, our DFT code's and VASP's mean charges of an element differed by 0.01 e in the median, and by about 0.3 e at most, in perchlorates, where our DFT code's match a calculation with all the electrons."}, "notes": ["A Bader charge is not an oxidation state: in a salt it's usually smaller, and in an alloy it also counts how the atoms share the space.", "Our own script averages the atoms' charges, and gives any maximum of the density on a bond between two like atoms of a non-metal or metalloid to those atoms.", "Electrons between the atoms, as in an electride, count as an atom's unless the density has a maximum there.", "The values leave out spin–orbit coupling."], "structure": {"cell": {"a": 4.358, "b": 3.836, "c": 10.812}, "sites": [["La", "2a", 0, 0, 0], ["Y", "2b", 0.5, 0, 0.2742], ["Ni", "2b", 0.5, 0, 0.5602], ["Pt", "2a", 0, 0, 0.7198]], "relaxed_in": "r²SCAN", "starting_structure": "a calculated one from the Alexandria database"}, "values": {"mean_charges_e": {"La": 1.29, "Y": 1.65, "Ni": -1.11, "Pt": -1.83}, "mean_basin_volumes_Å3": {"La": 22.6, "Y": 16.4, "Ni": 22.1, "Pt": 29.3}}, "ground_state": {"method": "r²SCAN", "program": "our DFT code", "energy_above_hull_meV_per_atom": 26, "magnetic_order": "none"}, "run_times": {"this_property": ["Our DFT code, r²SCAN single point with Bader charges (4 atoms, 2,340 k-points): 59 s on 4 vCPUs (AMD EPYC)."]}}